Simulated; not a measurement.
{"formula": "V6Sn2C", "space_group": "P-62m", "property": "electric field gradients and quadrupole couplings", "method": {"name": "r²SCAN", "program": "dft", "known_error": "In our tests on 74 crystals, none a known magnet or with a U, 83 quadrupole couplings lay typically 10% from the measured ones, but small ones can be far off, and in four salts with nearly degenerate d orbitals Fe's Mössbauer splittings were mostly 1.6 to 3 times too large."}, "notes": ["The gradients are for atoms at rest. Vzz is the tensor's principal value of largest size. A coupling is the size of eQVzz/h, for the isotope's tabulated quadrupole moment Q (Stone, IAEA, INDC(NDS)-0833, 2021). A site's number counts its element's sites in the structure's order.", "Spin–orbit coupling is left out, which can move the gradients at and beside Sn. In our tests it moved some heavy elements' by next to nothing, and Bi's in Bi₂Se₃ by over half.", "The remaining notes are on the crystal's structure and ground state.", "r²SCAN can give a metal moments that are too large, or that the real one lacks, and can choose the wrong order."], "caution": "Some of these results are doubtful; see the notes after them.", "structure": {"cell": {"a": 6.972, "c": 3.093}, "sites": [["V", "3f", 0.224, 0, 0], ["V", "3g", 0.6671, 0, 0.5], ["Sn", "2c", "1/3", "2/3", 0], ["C", "1b", 0, 0, 0.5]], "relaxed_in": "r²SCAN", "starting_structure": "a calculated one from the Alexandria database"}, "values": {"sites": {"V1": {"Vzz_1e21_V_per_m2": -4.83, "asymmetry": 0.24, "Vzz_axis": "at right angles to c", "isotope": "51V", "quadrupole_coupling_size_MHz": 6.07, "highest_NQR_line_MHz": 1.29}, "V2": {"Vzz_1e21_V_per_m2": -3.19, "asymmetry": 0.57, "Vzz_axis": "along c", "isotope": "51V", "quadrupole_coupling_size_MHz": 4.01, "highest_NQR_line_MHz": 0.829}, "Sn": {"Vzz_1e21_V_per_m2": 18.9, "asymmetry": 0.04}, "C": {"Vzz_1e21_V_per_m2": -0.4, "asymmetry": 0.03}}}, "ground_state": {"method": "r²SCAN", "program": "dft", "energy_above_hull_meV_per_atom": 105, "magnetic_order": "antiferromagnetic"}, "notes_on_the_results": {"notes": ["By Löwdin's projections, V1's d orbitals hold 3.97 electrons, and dxy + dx²−y² − (dxz + dyz)/2 − dz² is −0.27, with z along the axis of Vzz; V2's d orbitals hold 4.03 electrons, and dxy + dx²−y² − (dxz + dyz)/2 − dz² is −0.05, with z along the axis of Vzz. These counts move charge from anions to cations, so they compare only between sites with like neighbours, and to about 0.03 electron. A positive imbalance makes Vzz more positive, but uneven p orbitals, which aren't counted, often outweigh it.", "At Sn and C, a coarser mesh of k-points may change the gradient by up to a quarter, or by 0.04 × 10²¹ V/m² where it is small.", "The gradients are those of the magnetic state, whose order, uneven filling of the orbitals or slight distortion can give a site a gradient or an asymmetry that the structure's symmetry forbids. Where it makes a site's atoms differ, the largest is given. Vzz runs from −4.83 to −4.53 at V1 and from −3.19 to −2.87 at V2. An NQR line leaves out the hyperfine field of that order, which would split it."]}, "run_times": {"this_property": ["r²SCAN single point with electric field gradients, 2 runs (18 atoms, spin-polarised): 67 s (330 k-points) and 1.9 min (728 k-points) on 16 vCPUs (AMD EPYC).", "r²SCAN single point (18 atoms, 384 k-points, spin-polarised): 93 s on 16 vCPUs (AMD EPYC).", "Together these used 73 vCPU-minutes."]}}